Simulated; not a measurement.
{"formula": "Sm3DyN4", "space_group": "Pm-3m", "property": "refractive index and optical absorption", "method": {"name": "r²SCAN by independent particles, moved to HSE06's gap, without excitons, local fields, phonons or spin–orbit coupling", "program": "our DFT code", "known_error": "We have no test with 4f electrons held in the core, and in our tests on 54 other crystals with direct gaps over 1.2 eV, it missed the refractive index measured below the gap by 3% on average."}, "notes": ["The onsets share the error of HSE06's gap. In our tests on six semiconductors with 4f electrons in the core, HSE06's gap was narrower than the measured one, mostly an edge of absorption, by 0.35 eV on average and by up to 0.6.", "The remaining notes are on the crystal's structure and ground state.", "Sm and Dy are calculated as trivalent, with their 4f electrons held in the core, so those moments and levels are left out. Their PAW files are pslibrary's, regenerated with an added f projector that was set by agreement with VASP.", "Sm's empty 4f level may really lie below the conduction band, and narrow the gap."], "caution": "Some of these results are doubtful; see the notes after them.", "values": {"refractive_index_at_long_wavelengths": 3.47, "electronic_permittivity": 12.1, "refractive_index_at_589_nm": 2.78, "abbe_number": null, "onset_of_direct_absorption_at_1_per_μm_eV": 0.78, "onset_above_band_gap_eV": 0.09, "onset_of_direct_absorption_at_10_per_μm_eV": 0.97, "direct_absorption_at_589_nm_per_μm": 23, "efficiency_of_an_ideal_solar_cell_0.5_μm_thick_by_direct_absorption_percent": 22.1}, "structure": {"cell": {"a": 5.015}, "sites": [["Sm", "3c", 0, 0.5, 0.5], ["Dy", "1a", 0, 0, 0], ["N", "1b", 0.5, 0.5, 0.5], ["N", "3d", 0.5, 0, 0]], "relaxed_in": "r²SCAN", "starting_structure": "a calculated one from the Alexandria database"}, "ground_state": {"method": "r²SCAN", "program": "our DFT code", "energy_above_hull_meV_per_atom": 14, "magnetic_order_without_4f_moments": "none"}, "notes_on_the_results": {"notes": ["Every transition is moved up by 0.47 eV, which makes the least direct gap 0.69 eV, as in HSE06. That is also its band gap.", "The transition across r²SCAN's least direct gap, at Γ, is weak: its Kane energy 2|p|²/m is 0.06 eV, as a mean over polarisations. Several states lie at each end, and the Kane energy is summed over those at one end. The first transition at that point whose mean Kane energy is 1 eV or more lies 0.15 eV higher.", "Up to 8 eV, the mean ε₂, smoothed by 0.1 eV, has a peak of 8.6 at 1.1 eV.", "Light of 589 nm lies above the direct gap, so the index there is the real part of a complex one, which we haven't tested and which can change fast with the wavelength. The index doesn't rise from 656 nm to 486, where it is 2.88 and 2.65, so it has no Abbe number.", "Sunlight (AM1.5G) offers 60.9 mA/cm² above the band gap of 0.69 eV, of which a film 500 nm thick on a mirror, with no reflection at its front, absorbs 57.7. With only the radiative loss of a perfect absorber with that gap, a film's efficiency would be 22.1%. That is as uncertain as the absorption near the edge.", "The shift exceeds the gap that it corrects, so the strength of the absorption near the edge is uncertain. The 4f electrons of Sm and Dy are held in the core, so every transition from or to them is missing, and the real crystal can absorb light below these onsets.", "The remaining notes are on the crystal's structure and ground state.", "In r²SCAN, a gap as narrow as this crystal's is often half the real one, or less."]}, "run_times": {"this_property": ["Our DFT code, HSE06 single point with band energies, 2 runs (8 atoms, 108 k-points): 27 s (bands at 2 k-points) and 32 s (bands at 1 k-point) on 16 vCPUs.", "Our DFT code, r²SCAN single point with independent-particle optics (8 atoms, 256 k-points, 79 bands, k·p interpolation between the k-points): 34 s on 4 vCPUs (Intel Xeon).", "Our DFT code, r²SCAN single point with independent-particle optics (8 atoms, 256 k-points, 1 k-point for the optics, 31 empty bands): 9 s on 4 vCPUs (Intel Xeon).", "Together these used 19 vCPU-minutes."]}}